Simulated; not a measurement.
{"formula": "LaMoO4", "space_group": "Cmcm", "property": "dielectric response", "method": {"name": "r²SCAN+U (U = 2.7 eV on Mo) finite displacements for the vibrations and the Born charges, by forces and Berry phases, and HSE06 perturbation theory for the electronic permittivity, at 0 K, in its magnetic order and averaged over that order's domains", "program": "dft", "known_error": "In our tests of this method on magnetic insulators in which HSE06 gave a value, most of them with a U, the electronic permittivity was typically 5% from the measured one (12 crystals, whose mean errors reached 10%), and the static one typically 7% (15, many measured at room temperature, whose mean errors reached 21%), but no tested crystal had a moment on a 4d or 5d metal."}, "notes": ["Perturbation theory here doesn't take r²SCAN with spin, so the electronic permittivity is HSE06's, on the same structure.", "The indices and the reflectance, at normal incidence, hold well below the gap and above the vibrations, and the polarisability is by Clausius and Mossotti's relation. A single permittivity is a mean over directions, and the single index and the reflectance follow from the mean electronic permittivity. The principal indices are listed lowest first, and the birefringence is their spread.", "Tensors have x along a and y in the plane of a and b, and a Born tensor is that of the atom at its site's listed position, with a row for each direction of the field. An element's sites are numbered in the structure's order.", "The listed frequencies are harmonic, at Γ and transverse, with each degenerate set given once. Stability away from Γ wasn't calculated.", "The remaining notes are on the crystal's structure and ground state.", "The gap in r²SCAN+U may be too narrow, but a U on Mo or W can also open a gap in a crystal that is really a metal.", "r²SCAN+U can choose the wrong magnetic order, or give one to a crystal that really has none.", "A U can give moments to a compound with one d electron that really has none, as it does the metal SrVO₃, and VO₂, whose ions really pair."], "caution": "The crystal's structure or ground state is in some doubt; see the notes after the results.", "structure": {"cell": {"a": 3.953, "b": 10.797, "c": 8.573}, "sites": [["La", "4a", 0, 0, 0], ["Mo", "4c", 0, 0.2988, 0.25], ["O", "4c", 0, 0.134, 0.25], ["O", "4c", 0, 0.8479, 0.25], ["O", "8f", 0, 0.3808, 0.0564]], "relaxed_in": "r²SCAN+U (U = 2.7 eV on Mo)", "starting_structure": "a calculated one from the Alexandria database"}, "values": {"static_permittivity": 17.1, "electronic_permittivity": 4.19, "ionic_permittivity": 12.9, "refractive_index": 2.05, "principal_refractive_indices": [1.978, 1.988, 2.167], "birefringence": 0.189, "reflectance_below_the_gap": 0.118, "electronic_polarisability_Å3_per_formula_unit": 11.3, "static_permittivity_tensor": [[20.8, 0, 0], [0, 12.4, 0], [0, 0, 18.1]], "electronic_permittivity_tensor": [[4.7, 0, 0], [0, 3.95, 0], [0, 0, 3.91]], "born_charges_e": [{"site": "La", "mean": 4.33, "tensor": [[4.59, 0, 0], [0, 4.51, 0.52], [0, -1.31, 3.9]]}, {"site": "Mo", "mean": 5.29, "tensor": [[6.28, 0, 0], [0, 4.43, 0], [0, 0, 5.17]]}, {"site": "O1", "mean": -2.22, "tensor": [[-0.82, 0, 0], [0, -4.08, 0], [0, 0, -1.78]]}, {"site": "O2", "mean": -2.62, "tensor": [[-5.08, 0, 0], [0, -1.32, 0], [0, 0, -1.45]]}, {"site": "O3", "mean": -2.39, "tensor": [[-2.49, 0, 0], [0, -1.77, 0.83], [0, 1.49, -2.92]]}], "infrared_active_frequencies_cm-1": [81, 119, 132, 137, 184, 193, 227, 229, 275, 316, 342, 347, 529, 562, 716, 811], "permittivity_that_each_adds": [1.37, 1.04, 1.2, 0.22, 0.26, 0.68, 0.73, 0.21, 0.59, 4.77, 0.14, 0.26, 0.16, 0.78, 0.33, 0.16], "other_optical_frequencies_cm-1": [83, 109, 110, 136, 228, 245, 277, 314, 333, 372, 389, 399, 425, 538, 717, 733, 825], "highest_polar_longitudinal_frequency_cm-1": 903}, "ground_state": {"method": "r²SCAN+U", "program": "dft", "energy_above_hull_meV_per_atom": 54, "magnetic_order": "antiferromagnetic"}, "notes_on_the_results": {"notes": ["Of the 12.9 that the ions add to the mean permittivity, 4.77 comes from the vibration at 316 cm⁻¹ (kinetic energy 83% O and 10% La), 1.37 from that at 81 cm⁻¹ (73% La and 27% O) and 1.20 from that at 132 cm⁻¹ (71% La and 20% O). The polar vibrations' mean frequency, weighted by what each adds and taken over inverse squares, is 166 cm⁻¹.", "The lowest optical vibration's kinetic energy is 73% La and 27% O, and the highest one's 95% O.", "The structure's symmetry forbids piezoelectricity.", "For comparison, the crystal was relaxed again and calculated wholly in PBEsol, with a U of 4.38 eV on Mo. Its volume there is 2.0% smaller. Its gap on the k-mesh is then 1.55 eV. That gives a mean electronic permittivity of 4.75 and a static one of 16.9, with the lowest vibration at 80 cm⁻¹. That relaxation, and any run in PBEsol with phonons or Berry phases, count in this record's times, but not in its values.", "The remaining notes are on the crystal's structure and ground state.", "The crystal's relaxation began in space group P2_1/c with 24 atoms in the primitive cell, and ended within 0.03 Å of the higher symmetry of space group Cmcm.", "Another structure of this formula, one from Alexandria in space group C2/c, lies 44 meV per atom below the crystal."]}, "run_times": {"this_property": ["r²SCAN+U finite-difference Γ-point phonons with their ground state (24 atoms, 48 k-points, spin-polarised): 19 min on 16 vCPUs (AMD EPYC).", "r²SCAN+U single point with Berry-phase polarisation, 37 runs (24 atoms, 80 k-points, spin-polarised): 32 s to 2.4 min each on 16 vCPUs, summing to 36 min.", "HSE06 single point (24 atoms, 12 k-points, spin-polarised): 7.9 min on 16 vCPUs (Intel Xeon).", "HSE06 DFPT permittivity and Born charges with their ground state (24 atoms, 12 k-points, further k-points of its own for the field's response, spin-polarised): 8.5 min on 32 vCPUs (Intel Xeon).", "PBEsol+U single point, 4 runs (24 atoms, spin-polarised): from 44 s (20 k-points, light settings) to 84 s (24 k-points) on 4 vCPUs (Intel Xeon), summing to 3.9 min.", "PBEsol+U search for the lowest filling of the orbitals, 2 runs (24 atoms, 6 k-points, spin-polarised, light settings): 30 s to 2.8 min each on 4 vCPUs (Intel Xeon).", "PBEsol+U relaxation, 2 runs (24 atoms, spin-polarised): 24 s (120 k-points, 2 steps) and 31 s (24 k-points, 9 steps) on 16 vCPUs.", "PBEsol+U single point with band energies, 3 runs (24 atoms, 120 k-points, spin-polarised): from 19 s (bands at 15 k-points) to 95 s (bands at 109 k-points) on 16 vCPUs, summing to 2.3 min.", "PBEsol+U DFPT Γ-point phonons, permittivity and Born charges with their ground state (24 atoms, 48 k-points, further k-points of its own for the field's response, spin-polarised): 5.6 min on 16 vCPUs (Intel Xeon).", "Together these used 24 vCPU-hours."]}}